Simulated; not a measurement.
{"formula": "HgVBr3", "space_group": "P-1", "property": "orbital make-up of the electronic states", "method": {"name": "r²SCAN+U+rVV10 (U = 1 eV on V), with Löwdin's projections of the states", "program": "our DFT code", "known_error": "In our tests on eleven compounds of Cr to Ni, VASP's U, which acts on other orbitals than our DFT code's, gave the d states 1 to 9 points more of the valence edge, in one made the lowest empty state another band's, and moved the d states' centre up by up to 0.4 eV and the anion's p down by up to 0.6 in the five where those were compared, while another choice of orbitals often changes a share by 10 to 60% of itself."}, "notes": ["Our DFT code projects the states on free atoms' orbitals, made orthogonal by Löwdin's method, and our own script averages over energy, so counts and shares are approximate.", "A shell's centre is the mean energy of the middle 80% of its filled states, over all its element's atoms, and its marks are the means around their 10% and 90% points. Its count includes its share of the bonds, so a formally empty shell has one too.", "Energies are from the Fermi level, and states are counted down to −17 eV. A shell may have gaps between its marks, so its centre is a mean and needn't be a level. Weight in a distant band can pull a mark far out, and the centre too.", "The U lowers the filled states of the shell that it acts on and raises the empty ones, so these figures depend on its size.", "Densities of states are of both spins, and are converged to about 5%, except beside narrow peaks and in dips. Those at the Fermi level are averaged over about 0.1 eV, so beside a steep edge they take in its tail.", "The rest of the states lies in shells that aren't named, such as most elements' outer s, or in no orbital, as between the atoms. Most metals' empty p shells aren't projected on, so their neighbours' counts and shares take in part of that weight.", "These states are calculated without spin–orbit coupling, which would split Br 4p and Hg 5d.", "The remaining notes are on the crystal's structure and ground state.", "r²SCAN+U+rVV10 can choose the wrong magnetic order, or give one to a crystal that really has none.", "With a U, an order of the d orbitals can distort a crystal far more than it really does."], "caution": "The crystal's structure or ground state is in some doubt; see the notes after the results.", "structure": {"cell": {"a": 6.337, "b": 6.349, "c": 9.579, "alpha": 89.29, "beta": 71.5, "gamma": 61.11}, "sites": [["Hg", "2i", 0.1752, 0.1516, 0.4918], ["V", "2i", 0.1699, 0.6705, 0.0005], ["Br", "2i", 0.0423, 0.4013, 0.1655], ["Br", "2i", 0.2546, 0.9487, 0.8359], ["Br", "2i", 0.3948, 0.696, 0.1657]], "relaxed_in": "r²SCAN+U+rVV10 (U = 1 eV on V)", "starting_structure": "a calculated one from the Alexandria database"}, "values": {"filled_shells": {"Hg 5d": {"electrons_per_atom": 10.0, "centre_eV": -4.93, "lower_mark_eV": -5.1, "upper_mark_eV": -4.7}, "V 3d": {"electrons_per_atom": 3.5, "centre_eV": -2.83, "lower_mark_eV": -5.2, "upper_mark_eV": -1.3}, "Br 4p": {"electrons_per_atom": 5.4, "centre_eV": -3.51, "lower_mark_eV": -5.1, "upper_mark_eV": -2.0}}, "states_at_the_fermi_level_per_eV_per_atom": 0.25, "mean_states_per_eV_per_atom_in_ranges_from_the_fermi_level": {"−1.5 to 0 eV": 0.35, "−0.3 to 0 eV": 0.11, "0 to 0.3 eV": 0.66, "0 to 1.5 eV": 0.31}, "shares_at_the_fermi_level_percent": {"V 3d": 68, "Br 4p": 14, "the rest": 18}, "states_at_the_fermi_level_per_eV_per_atom_of_its_element": {"Hg 5d": 0.001, "V 3d": 0.85, "Br 4p": 0.058}}, "ground_state": {"method": "r²SCAN+U+rVV10", "program": "our DFT code", "energy_above_hull_meV_per_atom": 169, "magnetic_order": "ferromagnetic", "kind_of_order_is_decided_in_this_method": false}, "notes_on_the_results": {"notes": ["Within 1.5 eV of the Fermi level the density of states, per eV and atom and averaged over about 0.1 eV, is highest (1.05) at +1.45 eV. Unaveraged, it is under 0.002, as in a gap or a very light band, from about +0.27 to +1.17 eV.", "The remaining notes are on the crystal's structure and ground state.", "The crystal's relaxation began in space group R-3 with 10 atoms in the primitive cell, and didn't keep that symmetry.", "The magnetic order is undecided, since the lowest states are too close to rank with confidence.", "The electrons with a U may settle in several states, and this is the lowest that a search found in this cell.", "The crystal comes out as a metal with its U, which suits insulators: a U favours moments, and an order of charges or orbitals that would open a gap can be missed."]}, "run_times": {"this_property": ["Our DFT code, r²SCAN+U+rVV10 single point with density of states (10 atoms, 196 k-points, 1,248-point k-mesh for the density of states, spin-polarised): 20 min on 16 vCPUs (Intel Xeon)."]}}